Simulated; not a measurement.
{"formula": "ZrTi2V", "space_group": "P4/mmm", "property": "optical response and colour of a metal", "method": {"name": "r²SCAN", "program": "dft", "known_error": "In our tests on 21 metals, its reflectance near 633 nm missed the measured one by 4 percentage points in the median, but by 19 to 28 in copper, TiN and AuAl₂, and in an earlier test by 38 in VN."}, "notes": ["The spectrum is that of independent particles, without local fields or spin–orbit coupling. The free electrons' damping isn't calculated, but taken as 0.1 eV. The transitions between bands are smeared by 0.1 eV, and their lifetimes, which would smooth peaks and dips, are left out.", "A reflectance is a flat surface's at normal incidence, and the colour is that of its mirror reflection in daylight. They and ε are means over polarisations. The film is free-standing and has that mean ε, and the sunlight is AM1.5G. The sphere is far smaller than the wavelength, and a value for a range is a mean over photon energy. The dip is the lowest clear local minimum from 390 to 750 nm, and its place is only rough.", "These are the figures of the magnetic order that is given, and can change much with that order. The plasma energy and colour can be far off if the moments are false.", "The lowest plasmon is taken as the first energy at which ε₁ rises through zero with an ε₂ under 2, or under 5 if that zero is sharp. The strongest peak of energy loss can lie far higher. Over 8 eV ε₁ often grazes zero, so the plasmon can be many eV wide, and another zero could have counted. Its energy hasn't been tested against measurement.", "The remaining notes are on the crystal's structure and ground state.", "A non-collinear magnetic order, of which none was calculated, may be lower.", "r²SCAN can give a metal moments that are too large, or that the real one lacks, and can choose the wrong order."], "structure": {"cell": {"a": 3.185, "c": 7.193}, "sites": [["Zr", "1a", 0, 0, 0], ["Ti", "2h", 0.5, 0.5, 0.2798], ["V", "1b", 0, 0, 0.5]], "relaxed_in": "r²SCAN", "starting_structure": "a calculated one from the Alexandria database"}, "values": {"unscreened_plasma_energy_of_free_electrons_eV": 3.8, "least_unscreened_plasma_energy_over_polarisations_eV": 3.38, "polarisation_of_plasmon_and_onset": "across c", "lowest_plasmon_eV": 9.15, "interband_onset_eV": null, "reflectance_percent": {"450 nm": 50, "550 nm": 50, "633 nm": 51, "650 nm": 51}, "permittivity_at_633_nm": {"ε1": 2.0, "ε2": 18}, "dip_in_reflectance": {"wavelength_nm": 520, "reflectance_percent": 50}, "interband_ε2": {"0.5 eV": 62, "0.75 eV": 49, "1 eV": 35, "1.25 eV": 26, "1.5 eV": 22, "2 eV": 18, "3 eV": 19, "5 eV": 7.4}, "colour_CIELAB": {"L*": 76, "a*": 1, "b*": 0, "C*": 1}, "sunlight_absorbed_by_an_opaque_piece_percent": 42, "daylight_through_a_10_nm_film_percent": 24, "width_of_hyperbolic_range_eV": 0.0, "absorption_of_a_small_sphere_in_water_um2_per_um3": {"400 to 700 nm": 13, "700 to 1350 nm": 5.7}, "mean_interband_ε2_from_800_to_2500_nm": 37}, "ground_state": {"method": "r²SCAN", "program": "dft", "energy_above_hull_meV_per_atom": 32, "magnetic_order": "antiferromagnetic"}, "notes_on_the_results": {"notes": ["The free electrons' plasma energy is 3.80 eV (4.0 across c and 3.4 along c). The plasmon is given for light polarised across c, where the crystal conducts best. That polarisation's ε₁ first rises through zero at 1.51 eV, but with an ε₂ of 23 that is too damped to count as a plasmon. The lowest zero that is sharp, or has little loss, is the plasmon at 9.15 eV.", "For light polarised across c, the ε₂ of the transitions between bands is already over 1 at 0.3 eV, the lowest energy that is looked at, so no onset is given. A clear window, in which it stays under 1 just above the plasmon, is looked for only where the plasmon lies under 5 eV.", "At 633 nm, depending on the polarisation, it reflects 51% across c and 49% along c, a contrast of 2 points.", "The absorption of a small sphere of it in water has no strong, clear peak between 0.5 and 5 eV, but rises to 59 μm² per μm³ by 5 eV. The sphere's plasmon needs ε₁ near −3.5 and a small ε₂.", "From 3.09 eV to 3.33 eV, ε₁ is negative for one polarisation and positive for another, and that is the widest of several such stretches. But to count as hyperbolic it has to be larger in size than ε₂ in both, and no such range is 0.05 eV wide. Within that stretch it comes nearest at 3.20 eV, where ε is −0.76 + 18i across c and 0.50 + 18i along c."]}, "run_times": {"this_property": ["r²SCAN single point with independent-particle optics (8 atoms, 2,048 k-points, 135 bands, k·p interpolation between the k-points, spin-polarised): 71 s on 16 vCPUs (AMD EPYC)."]}}